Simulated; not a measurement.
{"formula": "NaPtTeO6", "space_group": "P-31c", "property": "Bader charges", "method": {"name": "r²SCAN, with Bader's analysis of the density", "program": "our DFT code", "known_error": "In our tests on over 100 crystals, our DFT code's and VASP's mean charges of an element differed by 0.01 e in the median, and by about 0.3 e at most, in perchlorates, where our DFT code's match a calculation with all the electrons."}, "notes": ["A Bader charge is not an oxidation state: in a salt it's usually smaller, and in an alloy it also counts how the atoms share the space.", "Our own script averages the atoms' charges, and gives any maximum of the density on a bond between two like atoms of a non-metal or metalloid to those atoms.", "Electrons between the atoms, as in an electride, count as an atom's unless the density has a maximum there.", "The values leave out spin–orbit coupling.", "The remaining notes are on the crystal's structure and ground state.", "Without a U, r²SCAN can turn an insulating oxide or halide with moments into a metal.", "r²SCAN can give a metal moments that are too large, or that the real one lacks, and can choose the wrong order."], "caution": "The crystal's structure or ground state is in some doubt; see the notes after the results.", "values": {"mean_charges_e": {"Na": 0.9, "Pt": 1.81, "Te": 3.33, "O": -1.01}, "mean_basin_volumes_Å3": {"Na": 8.5, "Pt": 12.1, "Te": 8.9, "O": 14.7}}, "structure": {"cell": {"a": 5.189, "c": 10.108}, "sites": [["Na", "2b", 0, 0, 0], ["Pt", "2c", "1/3", "2/3", 0.25], ["Te", "2d", "2/3", "1/3", 0.25], ["O", "12i", 0.005, 0.3693, 0.6446]], "relaxed_in": "r²SCAN", "starting_structure": "a calculated one from the Alexandria database"}, "ground_state": {"method": "r²SCAN", "program": "our DFT code", "energy_above_hull_meV_per_atom": 43, "magnetic_order": "ferromagnetic", "kind_of_order_is_decided_in_this_method": false}, "notes_on_the_results": {"notes": ["The remaining notes are on the crystal's structure and ground state.", "The magnetic order is undecided, since the lowest states are too close to rank with confidence."]}, "run_times": {"this_property": ["Our DFT code, r²SCAN single point with Bader charges (18 atoms, 360 k-points, spin-polarised): 1.8 min on 16 vCPUs (Intel Xeon)."]}}